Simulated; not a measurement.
{"formula": "Fe3Si", "space_group": "Fm-3m", "property": "the elastic constants, and the bulk, shear and Young's moduli", "method": {"name": "small strains, starting from the crystal as relaxed in r²SCAN+D3", "program": "our DFT code", "run_in": "r²SCAN+D3", "as_run": ["Our DFT code strained the relaxed crystal, in r²SCAN+D3."], "in_general": "The cell is strained slightly along each independent direction, its atoms are relaxed, and the elastic constants are read from the stresses, in the ground state's own method and magnetic order. The moduli are Hill's means for a dense polycrystal at 0 K. They say how a perfect crystal gives at first, and nothing of when it yields or breaks. Our DFT code, VASP or ABINIT gives the forces and stresses, and our own scripts fit the constants to them. Outside our DFT code they also relax the atoms, and they correct VASP's stress for its cutoff."}, "notes": ["Our DFT code strained the relaxed crystal, in r²SCAN+D3."], "caution": "Some of these results are doubtful; see the notes after them.", "structure": {"cell": {"a": 5.593}, "sites": [["Fe", "4a", 0, 0, 0], ["Fe", "8c", 0.25, 0.25, 0.25], ["Si", "4b", 0.5, 0.5, 0.5]], "relaxed_in": "r²SCAN+D3", "starting_structure": "a measured one from the Crystallography Open Database"}, "values": {"bulk_modulus_in_GPa": 182, "shear_modulus_in_GPa": 60, "Young's_modulus_in_GPa": 162}, "notes_on_the_results": {"notes": ["Elastic constants in GPa (atoms relaxed under strains of about 2%): C₁₁ = 200, C₁₂ = 172, C₄₄ = 141.", "A polycrystal, by Hill's mean: bulk modulus 182 GPa, shear modulus 60.1 GPa, Young's modulus 162 GPa, Poisson's ratio 0.35. The crystal is so anisotropic that the mean is only a rough guide, since Reuss's and Voigt's bounds put the shear modulus between 30.0 and 90.1 GPa."]}, "run_times": {"this_calculation": ["Our DFT code, r²SCAN+D3 relaxation in a fixed cell for the elastic constants, 3 runs (4 atoms, 19×19×19 k-mesh, spin-polarised): from 9 s (1 step) to 98 s (3 steps) on 16 vCPUs, summing to 2.8 min."]}}